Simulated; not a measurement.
{"formula": "Ti3ZnIn", "space_group": "C2/m", "property": "magnetic moments under pressure", "method": {"name": "r²SCAN, from cells of slightly less and more volume with the shape and atoms relaxed, at 0 K", "program": "dft", "known_error": "In our tests of r²SCAN on three strongly magnetic metals, the net moment's fall with pressure was within 12% of the measured one in two of them, but three times too small in YFe₂, and in 29 crystals whose d ln m/d ln V was 1 or more, another meta-GGA found no magnetic order in half, and typically differed by a factor of two in the rest."}, "notes": ["The remaining notes are on the crystal's structure and ground state.", "r²SCAN can give a metal moments that are too large, or that the real one lacks, and can choose the wrong order."], "caution": "The crystal's structure or ground state is in some doubt; see the notes after the results.", "values": {"log_moment_slope_with_log_volume": 4.17, "hydrostatic_bulk_modulus_GPa": 102}, "structure": {"cell": {"a": 13.683, "b": 4.512, "c": 5.685, "beta": 96.53}, "sites": [["Ti", "4i", -0.0031, 0, 0.2419], ["Ti", "4i", 0.2032, 0, 0.6658], ["Ti", "4i", 0.3984, 0, 0.049], ["Zn", "4i", 0.1946, 0, 0.1403], ["In", "4i", 0.3987, 0, 0.5464]], "relaxed_in": "r²SCAN", "starting_structure": "a calculated one from the Alexandria database"}, "ground_state": {"method": "r²SCAN", "program": "dft", "energy_above_hull_meV_per_atom": 72, "magnetic_order": "antiferromagnetic"}, "notes_on_the_results": {"notes": ["With 2% less and more volume (steps of 0.02 in ln V), and the shape and atoms relaxed, in the same magnetic order, the pressure changes by +2.19 and −1.88 GPa, which is a bulk modulus of 102 GPa. Each 1% of volume changes a by 0.47%, b by 0.12% and c by 0.37%, and the angles too.", "The integral of the spin density's size, which is 0.53 μB per atom, changes by −6.93% when squeezed and by +9.74% when stretched, so d ln m/d ln V is 4.17.", "The remaining notes are on the crystal's structure and ground state.", "The crystal's relaxation moved far from the starting structure."]}, "run_times": {"this_property": ["r²SCAN relaxation in a fixed cell, 9 runs (20 atoms, 288 k-points, spin-polarised): from 56 s (2 steps) to 2.1 min (3 steps) on 16 vCPUs, summing to 13 min."]}}